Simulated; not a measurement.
{"formula": "InS", "space_group": "Pnnm", "property": "surface energy and band edges", "of": {"face": "(1 0 0)", "termination": "S, with In at 1.57 Å and S at 2.35 Å beneath it as cut"}, "method": {"name": "r²SCAN on a slab", "program": "dft"}, "notes": ["The cut isn't flat, but goes round some atoms.", "The cut breaks 4.7 In–S (2.53 Å) bonds per nm², for the two new faces together.", "The slab is bare and stoichiometric. A learned potential (PET-OMat) chose its cut and starting positions, from which r²SCAN relaxed it, with its middle held.", "The remaining notes are on the crystal's structure and ground state.", "The gap in r²SCAN is typically 20 to 30% too narrow, by our tests."], "caution": "Some of these results are doubtful; see the notes after them.", "values": {"surface_energy_J_per_m2": null, "ionisation_energy_eV": null, "electron_affinity_eV": null}, "structure": {"cell": {"a": 4.706, "b": 10.657, "c": 3.964}, "sites": [["In", "4g", 0.124, 0.1194, 0], ["S", "4g", 0.042, 0.6552, 0]], "relaxed_in": "r²SCAN", "starting_structure": "a calculated one from the Materials Project", "slab": {"atoms": 24, "thickness_A": 14.1, "surface_cell": {"a": 3.96, "b": 10.66, "gamma": 90.0}}}, "ground_state": {"method": "r²SCAN", "program": "dft", "energy_above_hull_meV_per_atom": 0, "magnetic_order": "none"}, "notes_on_the_results": {"notes": ["More than 3.5 Å below the face, neighbouring atoms move 0.5 Å against each other as the slab relaxes, so it may no longer be a piece of this crystal. So its figures are unreliable, and none is given as a value.", "The remaining notes are on the crystal's structure and ground state.", "The crystal's relaxation began in space group P2_1/c with 8 atoms in the primitive cell, and ended within 0.03 Å of the higher symmetry of space group Pnnm."], "on_the_method": {"known_error": "None applies, since it gives no value."}}, "run_times": {"this_property": ["The learned potential PET-OMat, first guess at the structure, which DFT may not use (8 atoms): 10 s on 4 vCPUs (AMD EPYC).", "The learned potential PET-OMat, screening and relaxations of candidate slabs, 3 runs (at most 128 atoms): from 22 s (1 face) to 5.0 min (13 faces) on 16 vCPUs (AMD EPYC), summing to 6.3 min.", "r²SCAN relaxation in a fixed cell, 6 runs (cell with vacuum): from 11 s (16 atoms, 20 k-points, 7 steps) to 28 s (24 atoms, 10 k-points, 7 steps) on 16 vCPUs (AMD EPYC), summing to 2.0 min.", "r²SCAN single point, 10 runs: from 6 s (8 atoms, 90 k-points) to 46 s (24 atoms, 30 k-points, cell with vacuum) on 4 vCPUs (AMD EPYC), summing to 3.6 min.", "r²SCAN single point (40 atoms, 12 k-points, cell with vacuum): 15 s on 16 vCPUs (AMD EPYC).", "r²SCAN single point with band energies, 2 runs (cell with vacuum): 33 s (24 atoms, 30 k-points, bands at 33 k-points) and 35 s (40 atoms, 12 k-points, bands at 21 k-points) on 16 vCPUs (AMD EPYC).", "r²SCAN single point with band energies, 2 runs (8 atoms, bands at 1 k-point): 5 s (36 k-points) and 6 s (64 k-points) on 4 vCPUs (AMD EPYC).", "HSE06 single point with band energies (8 atoms, 64 k-points, bands at 6 k-points): 21 s on 16 vCPUs (AMD EPYC).", "HSE06 single point, 2 runs (cell with vacuum): 95 s (16 atoms, 12 k-points) and 6.3 min (24 atoms, 8 k-points) on 16 vCPUs (AMD EPYC).", "Together these used 5.1 vCPU-hours.", "These runs were for 4 cuts of its faces together."]}}